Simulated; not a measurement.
{"material": "TaCr₂ on Si(001)", "family": "metallic compounds on silicon and germanium", "design": {"semiconductor": "Si", "face": "(001)", "contact": "TaCr2"}, "name": "TaCr₂ on Si(001)", "semiconductor": "Si", "semiconductor_face": "(001)", "contact": "TaCr2", "contact_structure": "relaxed from COD 1527318", "contact_space_group": "P6_3/mmc", "spin": "none, so any magnetic order is left out", "terminating_element": null, "segregated_element": null, "method": "Periodic cells of alternating semiconductor and contact, each with two interfaces and its own orientation of the contact, which takes the strain. The learned potential PET-MAD chose each cell's endings and arrangement. Our DFT code then relaxed all but the semiconductor's middle in r²SCAN (PAW, 480 eV). A barrier joins r²SCAN's Fermi level to the bulk's HSE06 band edges through the electrostatic potential in that middle, with spin–orbit coupling in the valence edge. It and the interface energy are means of the cell's two interfaces. The interface energy is against the bulk semiconductor and the strained contact, whose strain energy is the learned potential's, at the chemical potentials given, which are in the middle of any range that is left free, and against the pure element for any added atoms. That with no reservoir has each cell at the potentials that favour it least, of those that the two crystals allow. A relaxation has settled once its forces are under 0.12 eV/Å and the next step promises under 0.03 eV, or once they are under 0.35 eV/Å and two steps have gained under 0.03 eV.", "check_against_measurements": {"summary": "This method failed its comparison with measurements on such contacts. Against published barriers of 12 compound contacts on Si and Ge, half of them sputtered nitrides and most with one reading, it was 0.30 eV off (root mean square). The difference between two contacts was 0.36 eV off, which is worse than the 0.26 eV of predicting none, and had the right sign in only 7 of 18 pairs that differ by 0.2 eV or more. Three of the nitrides, including the worst miss, had an amorphous layer at the interface, which the calculation lacks, but it fails without them too. SiGe and interface energies are unchecked. So these values are this method's, and aren't known to be a real contact's.", "properties": {}}, "notes": ["every interface is clean and at 0 K; the search lets the outer 3 to 4 Å of each crystal mix, which for a reactive metal can take up most or all of the contact, as that may be only 11 Å thick", "the search is short and can miss the lowest arrangement, and the barriers have no image lowering or band bending", "the k-mesh is shifted to leave out the zone's centre, so states at a band's very edge aren't sampled; a negative barrier means that the Fermi level lies in the band, and its size is rough", "VASP supplied the band edges' small steps from the k-mesh to the true extrema, and the spin–orbit shift"], "caution": "Some of these results are doubtful; see the notes after them.", "electron_barrier_eV": 0.53, "hole_barrier_eV": 0.59, "hse06_band_gap_eV": 1.12, "interface_energy_J_per_m2": 0.93, "interface_energy_with_no_reservoir_J_per_m2": 1.0, "values_are": "means over the cells", "cells_without_a_result": 0, "barrier_standard_error_eV": 0.14, "barrier_standard_error_is": "from the 0.14 eV by which such a contact's cells usually scatter", "chemical_potentials_against_the_elements_eV": {"Si": 0.0, "Ta": -0.16, "Cr": -0.08}, "cells": [{"contact_face": "(10-10)", "contact_strains_percent": [5.3, -3.8], "area_angstrom2": 118.4, "formula": "Cr65Si128Ta39", "electron_barrier_eV": 0.53, "hole_barrier_eV": 0.59, "interface_energy_J_per_m2": 0.93, "depth_of_the_deepest_atom_whose_bonding_differs_from_the_bulks_angstrom": 6.8, "k_mesh": [4, 2, 1], "largest_force_eV_per_angstrom": 0.058, "relaxation_settled": true, "thickest_mixed_layer_angstrom": 2.2, "contact_atoms": 104, "contact_atoms_over_3.6_angstrom_from_the_semiconductors": 59, "structure_from_the_learned_potential": {"lattice_angstrom": [[7.693, 0.0, 0.0], [0.0, 15.386, 0.0], [0.908, 5.099, 32.46]], "species": ["Cr", "Cr", "Cr", "Cr", "Cr", "Cr", "Ta", "Ta", "Ta", "Ta", "Ta", "Ta", "Cr", "Cr", "Cr", "Cr", "Cr", "Cr", "Ta", "Ta", "Ta", "Ta", "Ta", "Ta", "Cr", "Cr", "Cr", "Cr", "Cr", "Si", "Si", "Si", "Si", "Cr", "Si", "Si", "Si", "Si", "Si", "Si", "Si", "Si", "Ta", "Si", "Si", "Ta", "Si", "Si", "Si", "Si", "Si", "Si", "Si", "Si", "Si", "Si", "Si", "Si", "Si", "Si", "Si", "Si", "Si", "Si", "Si", "Si", "Si", "Si", "Si", "Si", "Si", "Si", "Si", "Si", "Si", "Si", "Si", "Si", "Si", "Si", "Si", "Si", "Si", "Si", "Si", "Si", "Si", "Si", "Si", "Si", "Si", "Si", "Si", "Si", "Si", "Si", "Si", "Si", "Si", "Si", "Si", "Si", "Si", "Si", "Si", "Si", "Si", "Si", "Si", "Si", "Si", "Si", "Si", "Si", "Si", "Si", "Si", "Si", "Si", "Si", "Si", "Si", "Si", "Si", "Si", "Si", "Si", "Si", "Si", "Si", "Si", "Si", "Si", "Si", "Si", "Si", "Si", "Si", "Si", "Si", "Si", "Si", "Si", "Si", "Si", "Si", "Ta", "Si", "Si", "Si", "Si", "Si", "Si", "Si", "Si", "Si", "Si", "Si", "Si", "Si", "Cr", "Cr", "Cr", "Cr", "Cr", "Si", "Ta", "Ta", "Ta", "Ta", "Ta", "Ta", "Cr", "Cr", "Cr", "Cr", "Cr", "Cr", "Ta", "Ta", "Ta", "Ta", "Ta", "Ta", "Cr", "Cr", "Cr", "Cr", "Cr", "Cr", "Cr", "Cr", "Cr", "Cr", "Cr", "Cr", "Cr", "Cr", "Cr", "Cr", "Cr", "Cr", "Ta", "Ta", "Ta", "Ta", "Ta", "Ta", "Cr", "Cr", "Cr", "Cr", "Cr", "Cr", "Ta", "Ta", "Ta", "Ta", "Ta", "Ta", "Cr", "Cr", "Cr", "Cr", "Cr", "Cr", "Cr", "Cr", "Cr", "Cr", "Cr", "Cr"], "cartesian_positions_angstrom": [[5.012, 3.573, -13.6], [4.996, 1.023, -13.59], [4.98, 13.859, -13.611], [5.014, 6.119, -13.633], [4.997, 8.717, -13.634], [4.978, 11.276, -13.616], [2.631, 4.849, -12.933], [-0.262, 4.834, -12.938], [-0.269, 15.135, -12.89], [2.564, 15.139, -12.876], [-0.313, 10.019, -12.92], [2.584, 9.995, -12.974], [1.175, 2.294, -12.786], [1.149, 7.428, -12.951], [1.117, 12.564, -12.828], [5.106, 4.877, -11.65], [5.012, 15.103, -11.683], [5.029, 10.002, -11.659], [3.6, 2.324, -11.361], [6.464, 2.296, -11.499], [6.484, 7.406, -11.588], [6.397, 12.599, -11.56], [3.492, 12.537, -11.51], [3.558, 7.42, -11.55], [1.161, 11.373, -10.799], [1.253, 3.504, -10.795], [1.246, 6.187, -10.884], [1.165, 8.694, -10.892], [1.168, 0.985, -10.52], [3.198, 4.906, -10.392], [6.869, 15.216, -10.324], [-0.618, 4.874, -10.331], [3.14, 15.132, -10.377], [1.081, 13.855, -10.517], [-0.752, 10.001, -10.31], [3.086, 9.916, -10.45], [5.23, 5.889, -9.255], [5.069, 8.508, -9.608], [5.01, 13.974, -9.398], [5.14, 2.131, -8.997], [2.516, 2.14, -8.883], [-0.13, 2.489, -9.117], [4.818, 11.406, -9.245], [-0.404, 12.314, -9.148], [2.556, 12.938, -8.97], [-0.104, 7.487, -8.916], [1.816, 5.72, -8.616], [1.519, 9.55, -8.668], [1.793, 15.271, -7.963], [5.595, 4.037, -7.615], [5.606, 15.537, -7.649], [5.807, 8.61, -7.342], [2.104, 11.367, -7.361], [1.876, 3.796, -7.342], [6.071, 10.959, -7.137], [4.035, 11.508, -6.074], [3.706, -0.015, -6.26], [3.83, 3.875, -6.069], [3.997, 7.737, -6.078], [0.239, 11.544, -5.978], [-0.059, -0.002, -6.313], [-0.15, 3.842, -6.159], [0.066, 7.665, -6.105], [2.066, 7.678, -7.326], [3.846, 13.462, -4.76], [3.846, 1.923, -4.76], [3.846, 5.77, -4.76], [3.846, 9.616, -4.76], [0.0, 13.462, -4.76], [0.0, 1.923, -4.76], [0.0, 5.77, -4.76], [0.0, 9.616, -4.76], [5.77, 9.616, -3.4], [5.77, 13.462, -3.4], [5.77, 1.923, -3.4], [5.77, 5.77, -3.4], [1.923, 9.616, -3.4], [1.923, 13.462, -3.4], [1.923, 1.923, -3.4], [1.923, 5.77, -3.4], [5.77, 11.539, -2.04], [5.77, 15.386, -2.04], [5.77, 3.846, -2.04], [5.77, 7.693, -2.04], [1.923, 11.539, -2.04], [1.923, 15.386, -2.04], [1.923, 3.846, -2.04], [1.923, 7.693, -2.04], [0.0, 7.693, -0.68], [0.0, 11.539, -0.68], [0.0, 0.0, -0.68], [0.0, 3.846, -0.68], [3.846, 7.693, -0.68], [3.846, 11.539, -0.68], [3.846, 0.0, -0.68], [3.846, 3.846, -0.68], [0.0, 9.616, 0.68], [0.0, 13.462, 0.68], [0.0, 1.923, 0.68], [0.0, 5.77, 0.68], [3.846, 9.616, 0.68], [3.846, 13.462, 0.68], [3.846, 1.923, 0.68], [3.846, 5.77, 0.68], [1.923, 5.77, 2.04], [1.923, 9.616, 2.04], [1.923, 13.462, 2.04], [1.923, 1.923, 2.04], [5.77, 5.77, 2.04], [5.77, 9.616, 2.04], [5.77, 13.462, 2.04], [5.77, 1.923, 2.04], [1.923, 7.693, 3.4], [1.923, 11.539, 3.4], [1.923, 15.386, 3.4], [1.923, 3.846, 3.4], [5.77, 7.693, 3.4], [5.77, 11.539, 3.4], [5.77, 15.386, 3.4], [5.77, 3.846, 3.4], [3.846, 3.846, 4.76], [3.846, 7.693, 4.76], [3.846, 11.539, 4.76], [3.846, 0.0, 4.76], [0.0, 3.846, 4.76], [0.0, 7.693, 4.76], [0.0, 11.539, 4.76], [0.0, 0.0, 4.76], [3.713, 5.782, 5.953], [4.054, 9.546, 6.194], [3.899, 13.46, 6.073], [3.992, 1.899, 6.362], [7.589, 5.767, 6.066], [7.763, 9.628, 6.231], [7.725, 13.465, 6.05], [-0.037, 1.92, 6.338], [1.972, 3.103, 6.872], [5.587, 6.16, 7.203], [5.439, 11.795, 8.289], [5.84, 13.857, 7.404], [1.842, 5.503, 7.311], [2.095, 9.405, 7.389], [1.952, 13.002, 7.286], [4.731, 4.733, 8.812], [5.305, 8.366, 7.946], [5.873, 2.307, 8.025], [2.082, 1.233, 8.556], [7.415, 0.085, 8.664], [4.467, 0.149, 8.606], [7.097, 10.049, 8.573], [2.006, 7.433, 8.638], [1.924, 11.172, 8.949], [2.021, 14.097, 9.264], [2.131, 3.847, 9.197], [3.972, 2.25, 10.023], [7.709, 12.506, 9.953], [3.973, 7.378, 9.905], [7.831, 7.44, 9.982], [3.962, 12.495, 9.958], [7.91, 2.334, 9.963], [5.892, 8.703, 10.243], [5.953, 3.541, 10.364], [5.946, 1.043, 10.321], [5.883, 13.922, 9.937], [5.834, 11.07, 10.502], [5.97, 6.072, 10.624], [3.57, 4.827, 11.198], [3.557, -0.272, 11.127], [0.599, 4.812, 11.184], [3.491, 9.966, 11.126], [0.558, 9.976, 11.104], [0.573, -0.254, 11.173], [2.009, 12.516, 11.15], [2.085, 2.298, 11.31], [2.076, 7.412, 11.252], [5.909, -0.302, 12.454], [5.891, 9.942, 12.526], [5.921, 4.796, 12.591], [4.488, 2.259, 12.566], [7.318, 12.543, 12.517], [7.355, 7.428, 12.572], [4.475, 7.418, 12.517], [7.361, 2.261, 12.548], [4.455, 12.535, 12.498], [2.066, 6.124, 13.233], [2.053, 13.803, 13.197], [2.073, 3.549, 13.252], [2.046, 11.264, 13.179], [2.057, 8.674, 13.196], [2.071, 0.99, 13.223], [7.818, 9.972, 13.903], [7.798, -0.298, 13.906], [7.824, 4.836, 13.949], [3.981, 9.964, 13.897], [4.014, -0.299, 13.894], [4.011, 4.834, 13.957], [5.911, 6.143, 14.692], [5.898, 11.267, 14.648], [5.91, 1.0, 14.662], [5.905, 8.674, 14.65], [5.898, 13.793, 14.626], [5.915, 3.52, 14.702], [0.598, 7.402, 15.352], [0.585, 12.527, 15.306], [0.593, 2.27, 15.354], [3.532, 7.404, 15.332], [3.525, 12.524, 15.306], [3.529, 2.27, 15.354], [2.06, 9.968, 15.306], [2.06, -0.302, 15.315], [2.064, 4.841, 15.348], [5.903, 7.404, 16.756], [5.905, 12.524, 16.721], [5.899, 2.274, 16.755], [7.387, 9.959, 16.721], [7.374, -0.294, 16.718], [7.384, 4.843, 16.76], [4.442, 9.962, 16.717], [4.434, -0.3, 16.707], [4.43, 4.842, 16.762], [2.07, 11.221, 17.396], [2.053, 0.97, 17.41], [2.073, 6.121, 17.456], [2.083, 8.685, 17.429], [2.054, 13.822, 17.39], [2.058, 3.569, 17.454], [7.838, 12.523, 18.113], [7.846, 2.275, 18.157], [7.871, 7.398, 18.173], [3.981, 12.521, 18.126], [3.937, 2.274, 18.166], [3.967, 7.396, 18.204]]}, "structure_relaxed_in_r2scan": {"lattice_angstrom": [[7.693, 0.0, 0.0], [0.0, 15.386, 0.0], [0.826, 5.069, 32.507]], "species": ["Cr", "Cr", "Cr", "Cr", "Cr", "Cr", "Ta", "Ta", "Ta", "Ta", "Ta", "Ta", "Cr", "Cr", "Cr", "Cr", "Cr", "Cr", "Ta", "Ta", "Ta", "Ta", "Ta", "Ta", "Cr", "Cr", "Cr", "Cr", "Cr", "Si", "Si", "Si", "Si", "Cr", "Si", "Si", "Si", "Si", "Si", "Si", "Si", "Si", "Ta", "Si", "Si", "Ta", "Si", "Si", "Si", "Si", "Si", "Si", "Si", "Si", "Si", "Si", "Si", "Si", "Si", "Si", "Si", "Si", "Si", "Si", "Si", "Si", "Si", "Si", "Si", "Si", "Si", "Si", "Si", "Si", "Si", "Si", "Si", "Si", "Si", "Si", "Si", "Si", "Si", "Si", "Si", "Si", "Si", "Si", "Si", "Si", "Si", "Si", "Si", "Si", "Si", "Si", "Si", "Si", "Si", "Si", "Si", "Si", "Si", "Si", "Si", "Si", "Si", "Si", "Si", "Si", "Si", "Si", "Si", "Si", "Si", "Si", "Si", "Si", "Si", "Si", "Si", "Si", "Si", "Si", "Si", "Si", "Si", "Si", "Si", "Si", "Si", "Si", "Si", "Si", "Si", "Si", "Si", "Si", "Si", "Si", "Si", "Si", "Si", "Si", "Si", "Si", "Ta", "Si", "Si", "Si", "Si", "Si", "Si", "Si", "Si", "Si", "Si", "Si", "Si", "Si", "Cr", "Cr", "Cr", "Cr", "Cr", "Si", "Ta", "Ta", "Ta", "Ta", "Ta", "Ta", "Cr", "Cr", "Cr", "Cr", "Cr", "Cr", "Ta", "Ta", "Ta", "Ta", "Ta", "Ta", "Cr", "Cr", "Cr", "Cr", "Cr", "Cr", "Cr", "Cr", "Cr", "Cr", "Cr", "Cr", "Cr", "Cr", "Cr", "Cr", "Cr", "Cr", "Ta", "Ta", "Ta", "Ta", "Ta", "Ta", "Cr", "Cr", "Cr", "Cr", "Cr", "Cr", "Ta", "Ta", "Ta", "Ta", "Ta", "Ta", "Cr", "Cr", "Cr", "Cr", "Cr", "Cr", "Cr", "Cr", "Cr", "Cr", "Cr", "Cr"], "cartesian_positions_angstrom": [[5.093, 3.61, -13.655], [5.072, 1.058, -13.673], [5.056, 13.906, -13.703], [5.088, 6.134, -13.663], [5.063, 8.741, -13.702], [5.049, 11.313, -13.682], [2.716, 4.877, -12.969], [-0.182, 4.856, -12.99], [-0.17, 15.168, -12.987], [2.644, 15.176, -12.966], [-0.239, 10.029, -12.969], [2.673, 10.028, -13.016], [1.239, 2.327, -12.858], [1.25, 7.461, -12.914], [1.191, 12.596, -12.901], [5.194, 4.861, -11.718], [5.083, 15.07, -11.818], [5.104, 10.067, -11.771], [3.67, 2.357, -11.437], [6.528, 2.298, -11.598], [6.594, 7.413, -11.646], [6.468, 12.634, -11.67], [3.573, 12.555, -11.572], [3.651, 7.471, -11.632], [1.22, 11.489, -11.016], [1.35, 3.424, -10.966], [1.326, 6.172, -10.985], [1.239, 8.737, -10.954], [1.24, 0.956, -10.598], [3.294, 4.918, -10.384], [6.922, 15.184, -10.417], [-0.505, 4.844, -10.347], [3.245, 15.165, -10.441], [1.181, 13.909, -10.624], [-0.668, 10.069, -10.327], [3.174, 9.936, -10.433], [5.384, 5.798, -9.245], [5.161, 8.487, -9.668], [5.066, 14.008, -9.424], [5.225, 2.162, -9.054], [2.567, 2.164, -8.991], [-0.046, 2.461, -9.21], [4.94, 11.456, -9.307], [-0.276, 12.347, -9.267], [2.604, 12.934, -9.028], [-0.01, 7.458, -8.993], [1.876, 5.683, -8.651], [1.613, 9.468, -8.696], [1.814, 15.26, -7.969], [5.554, 4.008, -7.566], [5.604, 15.581, -7.647], [5.79, 8.566, -7.381], [1.998, 11.365, -7.416], [1.808, 3.755, -7.373], [5.997, 10.916, -7.123], [3.938, 11.508, -6.084], [3.708, -0.005, -6.254], [3.758, 3.87, -6.068], [3.995, 7.725, -6.075], [0.165, 11.537, -5.979], [-0.05, 0.002, -6.326], [-0.179, 3.853, -6.141], [0.019, 7.666, -6.117], [2.046, 7.586, -7.299], [3.846, 13.462, -4.76], [3.846, 1.923, -4.76], [3.846, 5.77, -4.76], [3.846, 9.616, -4.76], [0.0, 13.462, -4.76], [0.0, 1.923, -4.76], [0.0, 5.77, -4.76], [0.0, 9.616, -4.76], [5.77, 9.616, -3.4], [5.77, 13.462, -3.4], [5.77, 1.923, -3.4], [5.77, 5.77, -3.4], [1.923, 9.616, -3.4], [1.923, 13.462, -3.4], [1.923, 1.923, -3.4], [1.923, 5.77, -3.4], [5.77, 11.539, -2.04], [5.77, 15.386, -2.04], [5.77, 3.846, -2.04], [5.77, 7.693, -2.04], [1.923, 11.539, -2.04], [1.923, 15.386, -2.04], [1.923, 3.846, -2.04], [1.923, 7.693, -2.04], [0.0, 7.693, -0.68], [0.0, 11.539, -0.68], [0.0, 0.0, -0.68], [0.0, 3.846, -0.68], [3.846, 7.693, -0.68], [3.846, 11.539, -0.68], [3.846, 0.0, -0.68], [3.846, 3.846, -0.68], [0.0, 9.616, 0.68], [0.0, 13.462, 0.68], [0.0, 1.923, 0.68], [0.0, 5.77, 0.68], [3.846, 9.616, 0.68], [3.846, 13.462, 0.68], [3.846, 1.923, 0.68], [3.846, 5.77, 0.68], [1.923, 5.77, 2.04], [1.923, 9.616, 2.04], [1.923, 13.462, 2.04], [1.923, 1.923, 2.04], [5.77, 5.77, 2.04], [5.77, 9.616, 2.04], [5.77, 13.462, 2.04], [5.77, 1.923, 2.04], [1.923, 7.693, 3.4], [1.923, 11.539, 3.4], [1.923, 15.386, 3.4], [1.923, 3.846, 3.4], [5.77, 7.693, 3.4], [5.77, 11.539, 3.4], [5.77, 15.386, 3.4], [5.77, 3.846, 3.4], [3.846, 3.846, 4.76], [3.846, 7.693, 4.76], [3.846, 11.539, 4.76], [3.846, 0.0, 4.76], [0.0, 3.846, 4.76], [0.0, 7.693, 4.76], [0.0, 11.539, 4.76], [0.0, 0.0, 4.76], [3.716, 5.786, 5.94], [4.084, 9.568, 6.182], [3.906, 13.457, 6.075], [4.023, 1.826, 6.438], [7.592, 5.759, 6.058], [7.764, 9.629, 6.243], [7.727, 13.463, 6.043], [0.004, 1.887, 6.361], [2.031, 3.165, 6.774], [5.592, 6.14, 7.22], [5.444, 11.836, 8.294], [5.857, 13.906, 7.374], [1.846, 5.535, 7.321], [2.128, 9.463, 7.382], [1.954, 13.032, 7.317], [4.644, 4.758, 8.836], [5.346, 8.361, 7.923], [5.928, 2.26, 8.021], [2.061, 1.266, 8.425], [7.382, 0.11, 8.704], [4.41, 0.136, 8.715], [7.048, 10.042, 8.664], [2.016, 7.485, 8.624], [1.916, 11.159, 9.022], [1.991, 14.18, 9.299], [2.096, 3.869, 9.198], [3.894, 2.252, 10.028], [7.689, 12.541, 9.994], [3.948, 7.295, 9.901], [7.844, 7.451, 9.988], [3.973, 12.476, 9.966], [7.935, 2.362, 9.94], [5.864, 8.611, 10.252], [5.935, 3.539, 10.358], [5.914, 1.104, 10.337], [5.872, 13.902, 9.825], [5.834, 11.042, 10.581], [5.995, 6.072, 10.592], [3.583, 4.817, 11.234], [3.522, -0.272, 11.221], [0.572, 4.804, 11.232], [3.475, 9.967, 11.135], [0.545, 9.998, 11.098], [0.54, -0.24, 11.241], [2.008, 12.56, 11.15], [2.062, 2.252, 11.417], [2.065, 7.413, 11.314], [5.877, -0.295, 12.446], [5.878, 9.946, 12.463], [5.911, 4.83, 12.589], [4.489, 2.278, 12.597], [7.319, 12.54, 12.564], [7.344, 7.414, 12.592], [4.475, 7.409, 12.53], [7.326, 2.278, 12.56], [4.436, 12.54, 12.526], [2.068, 6.124, 13.246], [2.042, 13.813, 13.257], [2.056, 3.554, 13.29], [2.043, 11.277, 13.195], [2.049, 8.668, 13.184], [2.052, 1.007, 13.27], [7.806, 9.983, 13.899], [7.769, -0.291, 13.922], [7.806, 4.843, 13.968], [3.972, 9.977, 13.902], [4.018, -0.296, 13.922], [4.01, 4.84, 13.969], [5.904, 6.162, 14.688], [5.889, 11.251, 14.645], [5.892, 1.0, 14.68], [5.894, 8.707, 14.639], [5.894, 13.793, 14.613], [5.902, 3.54, 14.699], [0.591, 7.426, 15.344], [0.58, 12.53, 15.344], [0.581, 2.279, 15.358], [3.523, 7.421, 15.332], [3.517, 12.519, 15.336], [3.519, 2.275, 15.37], [2.047, 9.975, 15.322], [2.044, -0.295, 15.354], [2.06, 4.848, 15.385], [5.899, 7.409, 16.713], [5.898, 12.53, 16.708], [5.889, 2.284, 16.718], [7.375, 9.973, 16.727], [7.365, -0.296, 16.714], [7.383, 4.862, 16.726], [4.435, 9.966, 16.722], [4.431, -0.3, 16.703], [4.423, 4.86, 16.738], [2.058, 11.248, 17.421], [2.041, 0.962, 17.403], [2.062, 6.144, 17.439], [2.071, 8.71, 17.412], [2.053, 13.802, 17.415], [2.046, 3.559, 17.433], [7.816, 12.52, 18.133], [7.834, 2.278, 18.121], [7.855, 7.404, 18.145], [3.985, 12.528, 18.13], [3.931, 2.274, 18.146], [3.963, 7.407, 18.173]]}}], "notes_on_the_results": {"notes": ["in its cell the two crystals have mixed, so the interface isn't abrupt: the barrier there is that of the mixed layer found, and not of the contact's own crystal and face, and the interface energy includes the heat of that reaction, as far as this thin cell and short search let it go", "the search could add or remove atoms at the chemical potentials given, as if from a reservoir, and the interface energy includes what that gained; had the two crystals been their only source, with pure elements left over, the same cells would give 1.00 J/m², or less if those elements reacted in turn"]}, "run_times": ["structure search with the learned potential PET-MAD (232 atoms): 1,583 s on 16 vCPUs (AMD EPYC).", "r²SCAN relaxation in our DFT code (232 atoms): 393 s on 16 vCPUs (AMD EPYC).", "r²SCAN single point in our DFT code (232 atoms): 870 s on 60 vCPUs (Intel Xeon)."]}